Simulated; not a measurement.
{"property": "formation energy and charge levels of a defect in a 2D semiconductor or insulator", "host": "monolayer PtSe₂ (1T)", "formula": "PtSe2", "defect": "an adatom of Ga", "symbol": "Ga_ad", "series": ["Adatoms on monolayer PtSe₂, with what is put in changing", "Monolayers with Ga as an adatom, with the host changing"], "method": "Plane-wave PAW DFT in our DFT code, on a free-standing monolayer that repeats only in its plane, with no symmetry and no vibrations. r²SCAN+rVV10 made 96 rough relaxations in a cell of 36 sites at one k-point, from different sites, remade bonds, random moves and net spins, and from the lowest neutral shapes among 120 relaxations in a learned potential. The search had no starts from the learned potential PET-MAD. In 3,051 other cases its starts gave a neutral form over 0.1 eV (4% of a typical gap) below the other first starts' in 1.0%, and such a form of another defect in 2.4%. That test covered only neutral states. r²SCAN+rVV10 relaxed the lowest few at each charge in the main cell of 75 sites at Γ, and HSE06, which has no dispersion here, relaxed the lowest few of those, and each charge's shape at the next. r²SCAN+rVV10 also tried HSE06's lowest. rev-vdW-DF2 relaxed only r²SCAN+rVV10's lowest, or failing that HSE06's. Each of these three functionals has its own lattice, which is held. Forces were brought under 0.025 eV/Å. The charges from −2 to +2 were tried. The screened hybrid is a single point on HSE06's structure. It is r²SCAN with a share of exact exchange that follows the sheet's calculated screening, from 6% at short range to 100% at long range. Spin–orbit coupling is only in the values that name it, which are single points with any moment along the normal. Each listed charge's lowest state in the main cell was tested by our DFT code's search for lower electronic states. A charged cell is corrected to a lone defect by our own form of the dielectric-slab correction (after Komsa and others, Phys. Rev. X 4, 031044), with r²SCAN+rVV10's static polarisabilities and the far atoms' potentials.", "lab_check_and_known_error": "This kind missed its lab check for levels, sites and ionisation energies, and passed it for the type of doping. The levels were measured by tunnelling in Mo and W dichalcogenides on substrates, while these sheets are free, and are themselves uncertain by 0.1 to 0.35 eV. With spin–orbit shifts added, HSE06's one-electron levels missed 21 measured depths by 0.30 eV on average (14% of the gap, against a mark of 10%), mostly by being shallower, and ordered 87% of clearly different pairs rightly. Its charge transition levels missed 12 by 0.29 eV (15%), the screened hybrid's by 0.27 (14%), and both ordered only 55% rightly. HSE06 had the measured type of doping in 24 of 26 cases, and the site, shape or spin in 10 of 14, some of them measured on thicker crystals, and two hosts' ionisation energies missed by 3% on average. Before doubtful measurements were set aside those were 25 of 29, 10 of 15 and, for three hosts, 6%. No formation energy was checked against a measurement. In r²SCAN+rVV10, and mostly in Mo and W dichalcogenides, a cell about twice as large moved formation energies and levels by 0.02 eV on average (under 1% of the mean energy or gap), though a shallow carrier's can move by 0.2. In that functional VASP repeated 49 formation energies to 0.02 eV on average (0.7% of their mean size), and 99 levels to under 0.01 eV (0.3% of the gap). In 59 cases from across this kind, a search with three times the starts found an HSE06 state that was over 0.1 eV lower (4% of a typical gap) at 10 of 195 charges, by up to 0.85 eV, though at none in a Mo or W dichalcogenide.", "definitions": "A defect counts as named while its guests stay near their sites and no other atom leaves its own by most of a bond. Other defects of the same atoms, such as swaps, weren't searched in full. Charge transition levels are thermodynamic, between the lowest shapes and spins found at each charge, and include the weakly screened energy of charging a sheet in vacuum. Of the band gaps, only the screened hybrid's and G₀W₀'s have that energy too, so a level just beyond another method's edge (a negative depth) can be inside a free sheet's gap. The screened hybrid's depths can be a few tenths of an eV too large, as its gap is mostly wider than G₀W₀'s and lacks spin–orbit coupling. A substrate or a dielectric would narrow the gap, and make donors and acceptors shallower. A carrier spreads over the cell if its mean weight on the outer half of the atoms is over 60% of that on all. A charge that is only such a carrier isn't counted, and a method that doesn't hold a charge has no value for its levels. A defect that is positive at mid-gap acts as a donor, and one that is negative as an acceptor, while a neutral one may still be a deep trap. There two charges are given where a level lies within 0.1 eV, and a neutral defect's spread carrier counts as given up. The screening length is 2π times the in-plane polarisability. One-electron levels are Kohn–Sham eigenvalues above that method's valence band, aligned by the far atoms with no charge correction. They're among the ten bands on either side of the last filled one, less those that spread over the cell. Without spin or spin–orbit coupling each holds two electrons. HSE06's solid reservoirs have r²SCAN+rVV10's cells, which are scaled to its own minimum unless they hold layers, chains or molecules. In a limit that is rich in one of the host's elements, the monolayer sets the other's, and no further compound is considered. A method in which the monolayer is unstable against its elements has no such limits. Heights count from the bent sheet, and nearest atoms are in Å from the defect's middle, with z along the normal. Moments are Hirshfeld's. A small v is a vacancy.", "notes": ["HSE06 suits metals poorly, so its formation energies that rest on metallic Pt are less sure, though the levels don't rest on that. In HSE06, r²SCAN+rVV10 and rev-vdW-DF2 that metal has a cohesion of about 4.9, 6.1 and 5.9 eV an atom.", "In HSE06 and r²SCAN+rVV10 neutral Ga_ad is metastable, since the same atoms are lower as another defect, which is described at the end. No barrier between them was calculated, and no other neutral value is of that form.", "At the charge +2, r²SCAN+rVV10 didn't hold a further hole at the defect.", "In r²SCAN+rVV10 the level to the charge -2 lies well inside the conduction band, and isn't listed."], "host_values": {"lattice_constants_Å": {"HSE06": [3.692], "r²SCAN+rVV10": [3.684], "rev-vdW-DF2": [3.719]}, "bonds_in_HSE06_Å": {"Pt–Se": [2.5]}, "band_gap_eV": {"HSE06": 1.98, "screened hybrid": 2.47, "r²SCAN+rVV10": 1.57, "rev-vdW-DF2": 1.3, "r²SCAN+rVV10 with spin–orbit coupling": 1.4, "G₀W₀ from r²SCAN, on HSE06's structure": 2.35}, "valence_band_from_the_vacuum_eV": {"HSE06": -6.13, "screened hybrid": -6.44, "r²SCAN+rVV10": -5.95, "rev-vdW-DF2": -5.86, "r²SCAN+rVV10 with spin–orbit coupling": -5.75}, "static_screening_length_in_r²SCAN+rVV10_Å": 45.9, "formation_energy_eV_per_formula_unit": {"HSE06": -1.55, "r²SCAN+rVV10": -1.06, "rev-vdW-DF2": -0.88}}, "formation_energy_when_neutral_eV": {"caution": "Some of these results are doubtful; see the notes after them.", "from solid Ga (Cmce)": {"HSE06": 1.1, "r²SCAN+rVV10": 1.21, "rev-vdW-DF2": 0.88}, "notes_on_the_results": {"caution": ["At the charge 0 the same atoms were 0.9 eV lower as another defect, in HSE06, which isn't counted."]}}, "energy_released_as_the_free_neutral_atom_joins_the_sheet_eV": {"HSE06": 1.54, "r²SCAN+rVV10": 1.82, "rev-vdW-DF2": 1.79}, "charge_with_the_Fermi_level_at_mid_gap": {"HSE06": "+1", "screened hybrid": "+1", "r²SCAN+rVV10": "+1", "rev-vdW-DF2": "+1"}, "charges_stable_within_the_gap": {"HSE06": [1, 0, -1], "screened hybrid": [1, 0, -1]}, "charge_transition_levels": [{"transition": "(+1/0)", "caution": "Some of these results are doubtful; see the notes after them.", "from_the_vacuum_eV": {"HSE06": -4.85, "screened hybrid": -4.92, "r²SCAN+rVV10": -4.92, "rev-vdW-DF2": -4.96, "r²SCAN+rVV10 with spin–orbit coupling": -4.9}, "above_the_valence_band_eV": {"HSE06": 1.29, "screened hybrid": 1.52, "r²SCAN+rVV10": 1.03, "rev-vdW-DF2": 0.9, "r²SCAN+rVV10 with spin–orbit coupling": 0.85}, "below_the_conduction_band_eV": {"HSE06": 0.69, "screened hybrid": 0.95, "r²SCAN+rVV10": 0.54, "rev-vdW-DF2": 0.4, "r²SCAN+rVV10 with spin–orbit coupling": 0.55}, "notes_on_the_results": {"caution": ["At the charge 0 the same atoms were 0.9 eV lower as another defect, in HSE06, which isn't counted."]}}, {"transition": "(0/-1)", "caution": "Some of these results are doubtful; see the notes after them.", "from_the_vacuum_eV": {"HSE06": -4.37, "screened hybrid": -4.39, "r²SCAN+rVV10": -4.37, "rev-vdW-DF2": -4.46, "r²SCAN+rVV10 with spin–orbit coupling": -4.35}, "above_the_valence_band_eV": {"HSE06": 1.76, "screened hybrid": 2.05, "r²SCAN+rVV10": 1.58, "rev-vdW-DF2": 1.4, "r²SCAN+rVV10 with spin–orbit coupling": 1.4}, "below_the_conduction_band_eV": {"HSE06": 0.21, "screened hybrid": 0.42, "r²SCAN+rVV10": -0.01, "rev-vdW-DF2": -0.1, "r²SCAN+rVV10 with spin–orbit coupling": 0.0}, "notes_on_the_results": {"caution": ["The defect overlaps its images, so this value depends on the cell's size. In r²SCAN+rVV10 it moves by +0.15 eV from Γ to the zone's boundary. At the charge 0 the same atoms were 0.9 eV lower as another defect, in HSE06, which isn't counted."]}}], "agreement_of_the_methods": "HSE06, r²SCAN+rVV10 and rev-vdW-DF2 agree on the sign of the formation energy from the elements, and span 0.33 eV, or 27% of the largest. HSE06, screened hybrid, r²SCAN+rVV10 and rev-vdW-DF2 agree on its charge at mid-gap. From the vacuum, the 4 functionals' (+1/0) levels span 0.11 eV, or 6% of HSE06's gap. From the vacuum, the 4 functionals' (0/-1) levels span 0.09 eV, or 5% of HSE06's gap.", "states": [{"charge": 1, "method": "HSE06", "net_spin_μB": 0, "structure": "One Ga lies 1.98 Å beyond the sheet's outer plane of atoms, in line with a site of Pt along the normal, with 3 Se at 2.91 Å and 1 Pt at 3.28 Å.", "Bader_charges_e": ["Ga +0.67"], "one_electron_levels_in_the_gap_eV": {"HSE06": ["1.90 (×2): empty, 58% on Se, 34% on Pt, 8% on Ga", "1.96: empty, 56% on Se, 37% on Pt, 7% on Ga"], "r²SCAN+rVV10 with spin–orbit coupling": ["1.25 (×4): empty", "1.38 (×2): empty"]}, "charge_correction_eV": 0.87, "nearest_atoms": ["Ga 0.00 0.00 3.32", "Se 0.00 2.15 1.36", "Se -1.86 -1.08 1.36", "Se 1.86 -1.08 1.36", "Pt 0.00 0.00 0.04"], "next_states_found": [{"higher_by_eV": {"HSE06": 0.2}, "net_spin_μB": 0, "structure": "One Ga lies 2.07 Å beyond the sheet's outer plane of atoms, in line with a site of Se on the sheet's far side along the normal, with 3 Se at 2.96 Å."}]}, {"charge": 0, "method": "HSE06", "net_spin_μB": 1, "structure": "One Ga lies 1.70 Å beyond the sheet's outer plane of atoms, in line with a site of Pt along the normal, with 3 Se at 2.74 and 2.84 (×2) Å and 1 Pt at 2.99 Å.", "largest_moments_μB": ["Pt 0.35", "Se 0.28", "Se 0.14"], "Bader_charges_e": ["Ga +0.60"], "one_electron_levels_in_the_gap_eV": {"HSE06": ["0.95: up, filled, 65% on Se, 34% on Pt", "1.93: down, empty, 59% on Se, 39% on Pt"], "r²SCAN+rVV10 with spin–orbit coupling": ["0.88: filled", "1.31: empty", "1.36 (×3): empty"]}, "nearest_atoms": ["Ga 0.00 0.00 3.06", "Se -2.00 -1.16 1.59", "Se 0.15 2.25 1.34", "Se 2.02 -0.99 1.34", "Pt 0.14 0.08 0.07"], "next_states_found": [{"higher_by_eV": {"HSE06": 0.06}, "net_spin_μB": 1, "structure": "One Ga lies 1.94 Å beyond the sheet's outer plane of atoms, in line with a site of Pt along the normal, with 2 Se at 2.71 and 2.81 Å."}]}, {"charge": -1, "method": "HSE06", "net_spin_μB": 0, "structure": "One Ga lies 1.42 Å beyond the sheet's outer plane of atoms, with 3 Se at 2.63 and 2.88 (×2) Å and 1 Pt at 2.70 Å. Of the host's atoms, these have drawn apart: Pt–Se from 2.50 to 2.97 Å and Pt–Se from 2.50 to 3.39 Å. The sheet bends by 0.2 Å across the cell.", "Bader_charges_e": ["Ga +0.53"], "one_electron_levels_in_the_gap_eV": {"HSE06": ["0.35: filled, 61% on Se, 22% on Ga, 17% on Pt", "0.83: filled, 69% on Se, 29% on Pt"], "r²SCAN+rVV10 with spin–orbit coupling": ["0.25 (×2): filled", "0.75 (×2): filled"]}, "charge_correction_eV": 0.75, "nearest_atoms": ["Ga 0.00 0.00 2.81", "Se 2.11 -1.22 1.84", "Pt -0.43 0.25 0.15", "Se -0.45 2.42 1.32", "Se -2.32 -0.82 1.32"], "next_states_found": [{"higher_by_eV": {"HSE06": 0.41}, "net_spin_μB": 2, "structure": "One Ga lies 1.65 Å beyond the sheet's outer plane of atoms, in line with a site of Pt along the normal, with 2 Se at 2.66 and 2.68 Å and 1 Pt at 2.96 Å. Of the host's atoms, these have drawn apart: Pt–Se from 2.50 to 3.02 Å."}, {"higher_by_eV": {"HSE06": 0.45}, "net_spin_μB": 0, "structure": "One Ga lies 1.93 Å beyond the sheet's outer plane of atoms, bridging two atoms, with 2 Se at 2.66 Å."}]}], "lowest_neutral_shapes_of_the_search": [{"method": "r²SCAN+rVV10, roughly, in the small cell", "above_the_lowest_eV": 0.0, "net_spin_μB": 1, "structure": "One Ga lies 1.82 Å beyond the sheet's outer plane of atoms, in line with a site of Pt along the normal, with 3 Se at 2.70 and 2.83 (×2) Å and 1 Pt at 3.11 Å."}, {"method": "r²SCAN+rVV10, roughly, in the small cell", "above_the_lowest_eV": 0.15, "net_spin_μB": 1, "structure": "One Ga lies 2.03 Å beyond the sheet's outer plane of atoms, in line with a site of Se on the sheet's far side along the normal, with 3 Se at 2.82 and 2.92 (×2) Å."}], "the_same_neutral_atoms_as_another_defect": {"lower_by_eV": {"HSE06": 0.95, "r²SCAN+rVV10": 1.06}, "method": "HSE06", "net_spin_μB": 1, "structure": "One Pt lies 1.60 Å along the normal and 0.21 Å sideways from a site of Pt, with 1 Ga at 2.40 Å and 3 Se at 2.40 (×2) and 2.47 Å. From it, that site's other neighbours are 3 Se at 3.72 and 3.91 (×2) Å. One Ga lies 0.79 Å along the normal from a site of Pt, with 1 Pt at 2.40 Å and 3 Se at 2.42 Å."}, "run_times": ["r²SCAN+rVV10 single point in our DFT code (36 atoms): 16 s on 4 vCPUs (AMD EPYC).", "r²SCAN+rVV10 rough relaxations of the search, up to eight in turn, in our DFT code, 19 runs (37 atoms): 52 to 6,559 s each on 4 vCPUs (AMD EPYC 9755).", "relaxations with a learned potential, and not DFT (37 atoms): 9 s on one shared H100.", "r²SCAN+rVV10 single point in our DFT code, 5 runs (75 to 76 atoms): 33 to 154 s each on 16 vCPUs (AMD EPYC, AMD EPYC 9755).", "r²SCAN+rVV10 relaxation in our DFT code, 16 runs (76 atoms): 104 to 2,143 s each on 16 vCPUs (AMD EPYC 9755).", "HSE06 single point in our DFT code (75 atoms): 15 s on one H200.", "HSE06 relaxation in our DFT code, 14 runs (76 atoms): 12 to 23 s each on one H100.", "r²SCAN+rVV10 search for a lower electronic state in our DFT code, 5 runs (76 atoms): 356 to 796 s each on 16 vCPUs (AMD EPYC 9755).", "HSE06 search for a lower electronic state in our DFT code, 4 runs (76 atoms): 25 to 33 s each on one H100.", "screened hybrid single point in our DFT code (75 atoms): 23 s on one H200.", "screened hybrid single point with a search for a lower electronic state in our DFT code, 3 runs (76 atoms): 44 to 96 s each on one H100.", "rev-vdW-DF2 single point in our DFT code (75 atoms): 21 s on 16 vCPUs (AMD EPYC).", "rev-vdW-DF2 relaxation with a search for a lower electronic state in our DFT code, 3 runs (76 atoms): 81 to 242 s each on 16 vCPUs (AMD EPYC 9755).", "r²SCAN+rVV10 spin–orbit single point in our DFT code (75 atoms): 12 s on one H100.", "r²SCAN+rVV10 spin–orbit single point with a search for a lower electronic state in our DFT code, 3 runs (76 atoms): 19 to 32 s each on one H100."]}